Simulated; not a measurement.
{"formula": "Nd3MnGaS7", "space_group": "P6_3", "property": "electronic permittivity and Born charges", "method": {"name": "HSE06 perturbation theory, with the ions held, on the structure from r²SCAN, in its magnetic order", "program": "our DFT code", "known_error": "In our tests of HSE06 on 15 magnetic insulators, beside four in which it gave no value or didn't finish, the electronic permittivity was typically 6% from the measured one, and no crystal's mean error was much over 10%, except in two compounds of Eu, whose values were 20 and 51% too high, but no tested crystal had 4f in the core."}, "notes": ["The indices and the reflectance, at normal incidence, hold well below the gap and above the vibrations, and the polarisability is by Clausius and Mossotti's relation. A single permittivity is a mean over directions, and the single index and the reflectance follow from the mean electronic permittivity. The principal indices are listed lowest first, and the birefringence is their spread.", "Tensors have x along a and y in the plane of a and b, and a Born tensor is that of the atom at its site's listed position, with a row for each direction of the field. An element's sites are numbered in the structure's order.", "The structure's stability wasn't tested in HSE06.", "The remaining notes are on the crystal's structure and ground state.", "Nd is calculated as trivalent, with its 4f electrons held in the core, so their moment and levels are left out. Its PAW file is pslibrary's, regenerated with an added f projector that was set by agreement with VASP.", "r²SCAN can choose the wrong magnetic order, or give one to a crystal that really has none."], "caution": "Some of these results are doubtful; see the notes after them.", "values": {"electronic_permittivity": 6.46, "refractive_index": 2.54, "principal_refractive_indices": [2.531, 2.531, 2.563], "birefringence": 0.032, "reflectance_below_the_gap": 0.19, "electronic_polarisability_Å3_per_formula_unit": 41.2, "electronic_permittivity_tensor": [[6.41, 0, 0], [0, 6.41, 0], [0, 0, 6.57]], "born_charges_e": [{"site": "Nd", "mean": 4.14, "tensor": [[3.6, -0.13, 0.25], [-0.04, 5.03, 0.56], [0.19, 0.02, 3.79]]}, {"site": "Mn", "mean": 2.24, "tensor": [[1.96, -0.02, 0], [0.02, 1.96, 0], [0, 0, 2.8]]}, {"site": "Ga", "mean": 2.64, "tensor": [[2.43, 0.07, 0], [-0.07, 2.43, 0], [0, 0, 3.06]]}, {"site": "S1", "mean": -2.39, "tensor": [[-2.22, -0.02, 0], [0.02, -2.22, 0], [0, 0, -2.75]]}, {"site": "S2", "mean": -2.62, "tensor": [[-2.77, -0.04, 0.12], [-0.15, -2.26, -0.37], [0.06, -0.21, -2.83]]}, {"site": "S3", "mean": -2.35, "tensor": [[-2.64, 0.18, 0.22], [0.23, -2.41, -0.14], [0.37, -0.13, -2.0]]}]}, "structure": {"cell": {"a": 10.011, "c": 6.154}, "sites": [["Nd", "6c", 0.1483, 0.3772, 0], ["Mn", "2a", 0, 0, 0.3019], ["Ga", "2b", "1/3", "2/3", 0.4212], ["S", "2b", "1/3", "2/3", 0.7854], ["S", "6c", 0.0963, 0.2375, 0.5658], ["S", "6c", 0.0953, 0.5754, 0.2711]], "relaxed_in": "r²SCAN", "starting_structure": "a calculated one from the Materials Project"}, "ground_state": {"method": "r²SCAN", "program": "our DFT code", "energy_above_hull_meV_per_atom": 0, "magnetic_order_without_4f_moments": "antiferromagnetic"}, "notes_on_the_results": {"notes": ["The field's k-mesh was a little too coarse. So HSE06's response is corrected by half of the change that PBEsol+U shows from that mesh to a converged one, since HSE06's electronic permittivity changed by about that share in our tests. Uncorrected, the mean electronic permittivity is 6.35.", "The remaining notes are on the crystal's structure and ground state.", "Without a U, the gap in r²SCAN of a compound with moments on an open d shell can be several times too narrow."]}, "run_times": {"this_property": ["Our DFT code, HSE06 single point (24 atoms, 12 k-points, spin-polarised): 4.5 min on 16 vCPUs (AMD EPYC).", "Our DFT code, HSE06 DFPT permittivity and Born charges with their ground state (24 atoms, 12 k-points, spin-polarised): 27 min on 32 vCPUs (AMD EPYC).", "Our DFT code, PBEsol+U single point (24 atoms, 36 k-points, spin-polarised): 65 s on 4 vCPUs (AMD EPYC).", "Our DFT code, PBEsol+U single point (24 atoms, 96 k-points, spin-polarised): 40 s on 16 vCPUs (AMD EPYC).", "Our DFT code, PBEsol+U single point with band energies, 5 runs (24 atoms, 96 k-points, spin-polarised): from 47 s (bands at 25 k-points) to 1.8 min (bands at 72 k-points) on 16 vCPUs (AMD EPYC), summing to 6.4 min.", "Our DFT code, PBEsol+U DFPT permittivity and Born charges with their ground state (24 atoms, 12 k-points, spin-polarised): 1.8 min on 16 vCPUs (AMD EPYC).", "Our DFT code, PBEsol+U DFPT permittivity and Born charges with their ground state (24 atoms, 45 k-points, 288-point k-mesh for the field's response in a reduced basis, spin-polarised): 10 min on 32 vCPUs (Intel Xeon).", "Together these used 24 vCPU-hours."]}}